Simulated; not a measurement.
{"formula": "Y6C2TeS3", "space_group": "C2/m", "property": "orbital make-up of the electronic states", "method": {"name": "r²SCAN, with Löwdin's projections of the states", "program": "our DFT code", "known_error": "In our tests on 61 crystals, our DFT code and VASP agreed within 0.05 eV on a centre and 1 point on a share nine times in ten, but another choice of orbitals often changes a share by 10 to 60% of itself, and typically moves a centre by 0.1 eV, or by 0.3 for an early metal's d and 0.7 for a metal's p."}, "notes": ["Our DFT code projects the states on free atoms' orbitals, made orthogonal by Löwdin's method, and our own script averages over energy, so counts and shares are approximate.", "A shell's centre is the mean energy of the middle 80% of its filled states, over all its element's atoms, and its marks are the means around their 10% and 90% points. Its count includes its share of the bonds, so a formally empty shell has one too.", "Energies are from the Fermi level, and states are counted down to −17 eV. A shell may have gaps between its marks, so its centre is a mean and needn't be a level. Weight in a distant band can pull a mark far out, and the centre too.", "Densities of states are of both spins, and are converged to about 5%, except beside narrow peaks and in dips. Those at the Fermi level are averaged over about 0.1 eV, so beside a steep edge they take in its tail.", "The rest of the states lies in shells that aren't named, such as most elements' outer s, or in no orbital, as between the atoms. Most metals' empty p shells aren't projected on, so their neighbours' counts and shares take in part of that weight.", "The d shell of Y is wide enough to take in part of the neighbours' states, so its weight in the filled states and at the Fermi level can be too high.", "These states are calculated without spin–orbit coupling, which would split Te 5p."], "values": {"filled_shells": {"Y 4d": {"electrons_per_atom": 2.0, "centre_eV": null, "lower_mark_eV": null, "upper_mark_eV": -0.7}, "C 2p": {"electrons_per_atom": 3.4, "centre_eV": -2.11, "lower_mark_eV": -2.8, "upper_mark_eV": -1.8}, "Te 5s": {"electrons_per_atom": 1.6, "centre_eV": -12.67, "lower_mark_eV": -12.9, "upper_mark_eV": -12.0}, "Te 5p": {"electrons_per_atom": 4.5, "centre_eV": -4.22, "lower_mark_eV": -5.7, "upper_mark_eV": -2.8}, "S 3p": {"electrons_per_atom": 4.7, "centre_eV": -4.63, "lower_mark_eV": -5.8, "upper_mark_eV": -3.2}}, "states_at_the_fermi_level_per_eV_per_atom": 0.3, "mean_states_per_eV_per_atom_in_ranges_from_the_fermi_level": {"−1.5 to 0 eV": 0.11, "−0.3 to 0 eV": 0.25, "0 to 0.3 eV": 0.28, "0 to 1.5 eV": 0.35}, "shares_at_the_fermi_level_percent": {"Y 4d": 86, "S 3p": 4, "C 2p": 3, "Te 5p": 2, "the rest": 5}, "states_at_the_fermi_level_per_eV_per_atom_of_its_element": {"Y 4d": 0.51, "C 2p": 0.061, "Te 5s": 0.004, "Te 5p": 0.085, "S 3p": 0.045}}, "structure": {"cell": {"a": 17.004, "b": 3.838, "c": 7.989, "beta": 102.29}, "sites": [["Y", "4i", 0.1766, 0, 0.5666], ["Y", "4i", 0.1781, 0, 0.1331], ["Y", "4i", 0.477, 0, 0.714], ["C", "4i", 0.3288, 0, 0.6594], ["Te", "2a", 0, 0, 0], ["S", "2c", 0, 0, 0.5], ["S", "4i", 0.3386, 0, 0.1652]], "relaxed_in": "r²SCAN", "starting_structure": "a calculated one from the Alexandria database"}, "ground_state": {"method": "r²SCAN", "program": "our DFT code", "energy_above_hull_meV_per_atom": 79, "magnetic_order": "none"}, "notes_on_the_results": {"notes": ["Part of Y 4d lies far down, among the s bands, which pull its lower mark down to −10.1 eV, and can pull its centre too, which comes out at −3.61 eV, so neither is given as a value.", "Within 1.5 eV of the Fermi level the density of states, per eV and atom and averaged over about 0.1 eV, is highest (0.61) at the upper end of that range. Within 1.5 eV of the Fermi level it is lowest (0.004) at −1.35 eV."]}, "run_times": {"this_property": ["Our DFT code, r²SCAN single point with density of states (12 atoms, 500 k-points, 2,916-point k-mesh for the density of states): 79 s on 16 vCPUs (AMD EPYC)."]}}